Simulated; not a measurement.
{"formula": "Ta12V", "space_group": "R-3m", "property": "plasma frequency and Fermi velocity", "method": {"name": "r²SCAN", "program": "The DFT code and BoltzTraP2 26.3.1", "known_error": "In our tests on 28 metals, its plasma frequencies missed the measured ones by 13% in the median and were mostly too high, most of all in the magnets Fe and FeSn, at 1.7 and 2.6 times the measured."}, "notes": ["BoltzTraP2 interpolated the bands from 1794 irreducible k-points. The sums over the Fermi surface are at 300 K, without spin–orbit coupling. The plasma frequency is Drude's, unscreened. All electrons are taken to have one mean free path λ, which isn't calculated. Correlations that make electrons heavier are left out."], "structure": {"cell": {"a": 5.397, "c": 28.086}, "sites": [["Ta", "6c", 0, 0, 0.1672], ["Ta", "6c", 0, 0, 0.3519], ["Ta", "6c", 0, 0, 0.455], ["Ta", "18h", 0.1661, 0.8339, 0.7416], ["V", "3a", 0, 0, 0]], "relaxed_in": "r²SCAN", "starting_structure": "a calculated one from the Open Quantum Materials Database"}, "values": {"plasma_frequency_eV": 2.77, "rms_fermi_velocity_1e5_m_per_s": 2.68, "resistivity_times_mean_free_path_1e-16_ohm_m2": 20.6, "lowest_plasma_frequency_eV": 2.46, "highest_plasma_frequency_eV": 2.91, "resistivity_times_mean_free_path_along_best_axis_1e-16_ohm_m2": 19.2, "resistivity_times_mean_free_path_along_worst_axis_1e-16_ohm_m2": 21.4}, "ground_state": {"method": "r²SCAN", "program": "dft", "energy_above_hull_meV_per_atom": 101, "magnetic_order": "none"}, "notes_on_the_results": {"notes": ["The plasma frequency is 2.91 eV in the ab plane and 2.46 along c, with a root mean square of 2.77. On their own k-mesh, these sums have 0.74 states per eV and atom at the Fermi level.", "The resistivity times λ is 21.4 × 10⁻¹⁶ Ω m² in the ab plane and 19.2 along c, with a harmonic mean of 20.6."]}, "run_times": {"this_property": ["r²SCAN single point with band energies, 10 runs (13 atoms, 242 k-points): from 5 s (bands at 48 k-points) to 73 s (bands at 897 k-points) on 16 vCPUs, summing to 5.5 min.", "BoltzTraP2, band interpolation and Boltzmann transport, 5 runs (13 atoms, 8 bands): from 4 s (48 irreducible k-points) to 18 s (1,794 irreducible k-points) on 4 vCPUs (AMD EPYC), summing to 38 s.", "Together these used 90 vCPU-minutes."]}}